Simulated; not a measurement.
{"formula": "LaPdAsO", "space_group": "P4/nmm", "property": "band gap", "method": {"name": "HSE06, without phonons or spin–orbit coupling", "program": "dft", "known_error": "In our tests HSE06 closed several narrow gaps, of up to 0.3 eV, and an optical one of 0.75 eV. A zero can also be false where the real crystal has a lower symmetry."}, "notes": ["The calculation keeps the crystal's symmetry, so it could miss a gap that needs orbitals or charges to order, or atoms to pair."], "structure": {"origin_choice": 2, "cell": {"a": 4.237, "c": 8.345}, "sites": [["La", "2c", 0.25, 0.25, 0.3627], ["Pd", "2a", 0.75, 0.25, 0], ["As", "2c", 0.25, 0.25, 0.8441], ["O", "2b", 0.75, 0.25, 0.5]], "relaxed_in": "r²SCAN", "starting_structure": "a calculated one from the Alexandria database"}, "values": {"band_gap_eV": 0.0}, "ground_state": {"method": "r²SCAN", "program": "dft", "energy_above_hull_meV_per_atom": 0, "band_gap_eV": 0.0, "magnetic_order": "none"}, "run_times": {"this_property": ["HSE06 single point with band energies (8 atoms, 128 k-points, bands at 7 k-points): 25 s on 16 vCPUs (AMD EPYC).", "HSE06 single point (8 atoms, 128 k-points): 19 s on 16 vCPUs (AMD EPYC).", "Together these used 12 vCPU-minutes."]}}